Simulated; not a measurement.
{"formula": "Sr3Pd2Ga4", "space_group": "C2/m", "property": "relaxed structure and formation energy", "method": {"name": "r²SCAN", "program": "dft", "known_error": "On alloys and other crystals with few anions or none in our tests, it missed measured formation enthalpies by 0.05 eV per atom and volumes by 1.5% on average. Its competing phases and elements may have used any of our builds. Put on one zero, their energies agreed within 0.13 meV per atom in nine of ten, but about one magnetic run in fifty ended in another state."}, "notes": ["A learned potential took the relaxation's first steps, and DFT finished it. No distortion of lower symmetry was looked for, except any that an order of spins or orbitals brings, so the crystal may be unstable against one.", "The hull is built from a list of measured and predicted phases of these elements, in the same method. Most of those were relaxed by a learned potential and then loosely by DFT, which in a few left the potential's cell as it was.", "In our tests the cohesive energies of 22 transition metals missed by 0.4 eV per atom on average, and a compound carries its elements' errors in proportion.", "The states at the Fermi level are averaged over about 0.1 eV.", "A label such as Sr1 counts that element's sites, in the structure's order.", "The formation energy is relative to fcc Sr (ferromagnetic in r²SCAN, unlike the real metal; the moments lower that metal by about 8 meV per Sr atom), fcc Pd (ferromagnetic in r²SCAN, unlike the real metal; the moments lower that metal by about 10 meV per Pd atom) and α-Ga.", "Our list of phases has no other structure of this formula, so none was compared."], "values": {"formation_energy_eV_per_atom": -0.635, "energy_above_hull_meV_per_atom": 46, "cohesive_energy_eV_per_atom": 3.41, "band_gap_eV": 0.0, "states_at_fermi_level_per_eV_per_atom": 0.56, "unenhanced_sommerfeld_coefficient_mJ_per_K2_per_mol_of_atoms": 1.31, "density_g_per_cm3": 5.61, "volume_Å3_per_atom": 24.83, "magnetic_order": "none", "dimensions_of_bonding": 3, "is_polar": false, "nearest_neighbours_Å": {"Pd–Ga": 2.51, "Ga–Ga": 2.53, "Sr–Pd": 3.33, "Sr–Ga": 3.34}, "neighbours": {"Sr1": "8 Ga (2 at 3.34, 2 at 3.39 and 4 at 3.40 Å) and 4 Pd at 3.36 Å", "Sr2": "4 Pd (2 at 3.33, 1 at 3.36 and 1 at 3.48 Å) and 8 Ga at 3.34 to 3.46 Å", "Pd": "3 Ga (2 at 2.51 and 1 at 2.54 Å) and 6 Sr (2 at 3.33, 3 at 3.36 and 1 at 3.48 Å)", "Ga1": "2 Pd at 2.51 Å, 1 Ga at 2.59 Å and 6 Sr at 3.34 to 3.41 Å", "Ga2": "2 Ga at 2.53 Å, 1 Pd at 2.54 Å and 6 Sr at 3.34 to 3.46 Å"}, "lowest_mixture_of_other_formulas": [{"formula": "SrPdGa", "space_group": "P2_1/c", "share_of_atoms": 0.667, "formation_energy_eV_per_atom": -0.72, "structure_is_by_analogy": true}, {"formula": "SrGa2", "space_group": "P6/mmm", "share_of_atoms": 0.333, "formation_energy_eV_per_atom": -0.602, "structure_is_from": "the Materials Project"}], "energy_above_that_mixture_meV_per_atom": 46}, "structure": {"cell": {"a": 11.827, "b": 4.337, "c": 8.862, "beta": 100.45}, "sites": [["Sr", "2a", 0, 0, 0], ["Sr", "4i", 0.3282, 0, 0.3374], ["Pd", "4i", 0.3888, 0, 0.7228], ["Ga", "4i", 0.0511, 0, 0.3828], ["Ga", "4i", 0.2751, 0, 0.9404]], "relaxed_in": "r²SCAN", "before_relaxation": {"source": "a calculated one from the Alexandria database", "space_group": "C2/m", "cell": {"a": 11.76, "b": 4.42, "c": 8.937, "beta": 103.5}, "sites": [["Sr", "2a", 0, 0, 0], ["Sr", "4i", 0.3277, 0, 0.3396], ["Pd", "4i", 0.3908, 0, 0.7244], ["Ga", "4i", 0.0489, 0, 0.3787], ["Ga", "4i", 0.2758, 0, 0.9379]]}}, "notes_on_the_results": {"notes": ["The relaxed crystal is itself among the listed phases, one from Alexandria.", "No moments survive from a start with parallel spins."]}, "run_times": {"relaxation_and_ground_state": ["The learned potential PET-MAD, first guess at the structure, which DFT may not use (9 atoms): 18 s on 4 vCPUs (AMD EPYC).", "r²SCAN single point, 2 runs (9 atoms): 11 s (162 k-points, light settings) and 19 s (48 k-points, spin-polarised) on 4 vCPUs (AMD EPYC).", "r²SCAN single point, 2 runs (9 atoms): 9 s (162 k-points, spin-polarised, light settings) and 14 s (450 k-points) on 16 vCPUs (AMD EPYC).", "r²SCAN relaxation (9 atoms, 200 k-points, 7 steps): 16 s on 16 vCPUs (AMD EPYC).", "r²SCAN single point with band energies (9 atoms, 200 k-points, bands at 264 k-points): 17 s on 16 vCPUs (AMD EPYC).", "Together these used 18 vCPU-minutes."]}}